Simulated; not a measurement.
{"formula": "Fe13Zn3", "space_group": "Amm2", "property": "relaxed structure and formation energy", "method": {"name": "r²SCAN", "program": "dft", "known_error": "On magnetic metals in our tests, it missed measured formation enthalpies by 0.08 eV per atom and volumes by 2% on average. Its competing phases and elements may have used any of our builds. Put on one zero, their energies agreed within 0.13 meV per atom in nine of ten, but about one magnetic run in fifty ended in another state."}, "notes": ["A learned potential took the relaxation's first steps, and DFT finished it. No distortion of lower symmetry was looked for, except any that an order of spins or orbitals brings, so the crystal may be unstable against one.", "The hull is built from a list of measured and predicted phases of these elements, in the same method. Most of those were relaxed by a learned potential and then loosely by DFT, which in a few left the potential's cell as it was.", "In our tests the cohesive energies of 22 transition metals missed by 0.4 eV per atom on average, and a compound carries its elements' errors in proportion.", "The states at the Fermi level are averaged over about 0.1 eV.", "A label such as Fe1 counts that element's sites, in the structure's order.", "The formation energy is relative to ferromagnetic bcc Fe and hcp Zn.", "Our list of phases has no other structure of this formula, so none was compared.", "r²SCAN puts the magnetic metals Cr, Fe and Co too low in energy beside many of their compounds, so one that has been made can seem unstable, most of all where that element is among its competing phases. In our tests, the formation energies of CoSb, Co₂P, Zr₂Co, HfCo₂, FeGe, FeSi and Cr₃Si lay about 0.1 to 0.2 eV per atom above measured ones, but those of Pt's alloys with Cr or Fe (CrPt₃, FePt, FePt₃ and Fe₃Pt) lay about as far below.", "r²SCAN can give a metal moments that are too large, or that the real one lacks, and can choose the wrong order."], "values": {"formation_energy_eV_per_atom": 0.018, "energy_above_hull_meV_per_atom": 26, "cohesive_energy_eV_per_atom": 4.05, "band_gap_eV": 0.0, "states_at_fermi_level_per_eV_per_atom": 0.61, "unenhanced_sommerfeld_coefficient_mJ_per_K2_per_mol_of_atoms": 1.43, "density_g_per_cm3": 7.93, "volume_Å3_per_atom": 12.07, "magnetic_order": "ferromagnetic", "kind_of_order_is_decided_in_this_method": true, "net_moment_μB_per_formula_unit": 34.12, "dimensions_of_bonding": 3, "is_polar": true, "nearest_neighbours_Å": {"Fe–Fe": 2.46, "Fe–Zn": 2.5}, "neighbours": {"Fe1, Fe3 and Fe5": "12 Fe (6 at 2.46 to 2.52 and 6 at 2.79 to 2.94 Å) and 2 Zn at 2.50 to 2.53 Å", "Fe2": "10 Fe (6 at 2.46 to 2.51 and 4 at 2.85 to 2.89 Å) and 4 Zn (2 at 2.53 and 2 at 2.93 Å)", "Fe4": "13 Fe (7 at 2.46 to 2.50 and 6 at 2.86 to 2.97 Å) and 1 Zn at 2.50 Å", "Fe6": "10 Fe at 2.47 to 2.94 Å and 4 Zn (2 at 2.54, 1 at 2.82 and 1 at 2.91 Å)", "Fe7": "11 Fe (7 at 2.47 to 2.52 and 4 at 2.86 to 2.96 Å) and 3 Zn (1 at 2.53, 1 at 2.85 and 1 at 2.89 Å)", "Zn1": "12 Fe at 2.50 to 2.93 Å and 2 Zn at 2.51 Å", "Zn2": "11 Fe at 2.50 to 2.89 Å and 3 Zn (1 at 2.51, 1 at 2.92 and 1 at 2.94 Å)"}, "lowest_mixture_of_other_formulas": [{"formula": "Fe", "share_of_atoms": 0.729}, {"formula": "Fe4Zn9", "space_group": "I-43m", "share_of_atoms": 0.271, "formation_energy_eV_per_atom": -0.031, "structure_is_from": "the Materials Project"}], "energy_above_that_mixture_meV_per_atom": 26}, "structure": {"cell": {"a": 5.863, "b": 8.115, "c": 8.114}, "sites": [["Fe", "2a", 0, 0, -0.0056], ["Fe", "2a", 0, 0, 0.4908], ["Fe", "2b", 0.5, 0, 0], ["Fe", "4c", 0.2469, 0, 0.2452], ["Fe", "4d", 0, 0.2458, 0.2402], ["Fe", "4e", 0.5, 0.2431, 0.2437], ["Fe", "8f", 0.2472, 0.247, 0.9937], ["Zn", "2b", 0.5, 0, 0.4927], ["Zn", "4c", 0.251, 0, 0.7448]], "relaxed_in": "r²SCAN", "before_relaxation": {"source": "a calculated one from the Alexandria database", "space_group": "Amm2", "cell": {"a": 5.827, "b": 8.12, "c": 8.11}, "sites": [["Fe", "2a", 0, 0, 0], ["Fe", "2a", 0, 0, 0.4907], ["Fe", "2b", 0.5, 0, 0.0015], ["Fe", "4c", 0.2462, 0, 0.2447], ["Fe", "4d", 0, 0.2462, 0.2435], ["Fe", "4e", 0.5, 0.2414, 0.2437], ["Fe", "8f", 0.247, 0.2466, 0.9954], ["Zn", "2b", 0.5, 0, 0.4917], ["Zn", "4c", 0.2502, 0, 0.7483]]}}, "notes_on_the_results": {"notes": ["The relaxed crystal is itself among the listed phases, one from Alexandria."]}, "run_times": {"relaxation_and_ground_state": ["The learned potential PET-OMat, first guess at the structure, which DFT may not use (16 atoms): 9 s on 4 vCPUs (Intel Xeon).", "r²SCAN single point, 23 runs (spin-polarised): from 13 s (16 atoms, 48 k-points) to 56 s (32 atoms, 120 k-points, light settings) on 16 vCPUs, summing to 11 min.", "r²SCAN single point, 23 runs: from 19 s (16 atoms, 240 k-points, light settings) to 7.8 min (16 atoms, 500 k-points, spin-polarised) on 4 vCPUs, summing to 44 min.", "r²SCAN relaxation, 2 runs (16 atoms, 200 k-points, spin-polarised): 4 s (2 steps) and 5 s (6 steps) on one H100 GPU.", "r²SCAN relaxation (16 atoms, 200 k-points, spin-polarised, 8 steps): 6.0 min on 4 vCPUs (Intel Xeon Platinum 8488C).", "r²SCAN single point, 4 runs (16 atoms, 240 k-points, spin-polarised, light settings): 70 to 92 s each on 16 vCPUs (AMD EPYC), summing to 5.1 min.", "r²SCAN single point, 2 runs (16 atoms, 240 k-points, spin-polarised, light settings): 4.2 to 10 min each on 4 vCPUs (Intel Xeon).", "r²SCAN single point with band energies (16 atoms, 432 k-points, bands at 185 k-points, spin-polarised): 75 s on 16 vCPUs (AMD EPYC).", "Together these used 8.8 vCPU-hours and 10 s of an H100."]}}